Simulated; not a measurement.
{"formula": "HgNpCl5", "space_group": "P-1", "property": "band gap", "method": {"name": "HSE06, without phonons or spin–orbit coupling", "program": "dft", "known_error": "We have no test on such magnets, and in our tests on four magnetic dioxides of actinides HSE06 missed the measured gap by 0.3 eV on average."}, "notes": ["The least direct gap is taken within one spin.", "Spin–orbit coupling, which is left out, splits a partly filled f shell, and may change this gap markedly.", "Coordinates of k are in the reciprocal axes of the conventional cell.", "The remaining notes are on the crystal's structure and ground state.", "A partly filled 5f shell has several states in r²SCAN, and a calculation can end in one that is up to 0.1 eV per atom above the lowest, with another gap and another ranking of the magnetic orders.", "The ground state's moments on neptunium are the spins alone, without the orbital moments that spin–orbit coupling brings. The real moments on neptunium, and their order, may be quite different, or they may vanish.", "r²SCAN puts the filled 5f levels of neptunium too high and the empty ones too low, so the real gap may be much wider than r²SCAN's, as it was by 1.5 to 2 eV in our tests of three dioxides.", "r²SCAN+rVV10 can choose the wrong magnetic order, or give one to a crystal that really has none."], "caution": "The crystal's structure or ground state is in some doubt; see the notes after the results.", "structure": {"cell": {"a": 6.281, "b": 8.07, "c": 9.212, "alpha": 67.65, "beta": 79.26, "gamma": 76.22}, "sites": [["Hg", "2i", 0.4329, 0.3849, 0.1316], ["Np", "1a", 0, 0, 0], ["Np", "1g", 0, 0.5, 0.5], ["Cl", "2i", 0.0488, 0.2627, 0.0733], ["Cl", "2i", 0.1886, 0.7563, 0.261], ["Cl", "2i", 0.2649, 0.5007, 0.6727], ["Cl", "2i", 0.2857, 0.2405, 0.4161], ["Cl", "2i", 0.3796, 0.9887, 0.8362]], "relaxed_in": "r²SCAN+rVV10", "starting_structure": "a calculated one from the Alexandria database"}, "values": {"band_gap_eV": 2.69, "gap_type": "indirect", "valence_top_at": "zone-boundary point k = (0.5, 0, 0)", "conduction_bottom_at": "Γ", "least_direct_gap_eV": 2.75, "least_direct_gap_at": "zone-boundary point k = (0.5, 0, 0)", "band_gap_with_spin_orbit_eV": null}, "ground_state": {"method": "r²SCAN+rVV10", "program": "dft", "energy_above_hull_meV_per_atom": 72, "band_gap_eV": 1.42, "band_gap_with_spin_orbit_eV": 1.33, "magnetic_order": "ferromagnetic", "kind_of_order_is_decided_in_this_method": false}, "notes_on_the_results": {"notes": ["Both edges belong to the majority spin.", "HSE06 with spin–orbit coupling isn't set up here for magnets. The change that the coupling makes in r²SCAN+rVV10 would leave a gap of 2.60 eV, but what it does to this partly filled shell there needn't hold in HSE06.", "The remaining notes are on the crystal's structure and ground state.", "The crystal's relaxation moved far from the starting structure.", "The magnetic order is undecided, since the lowest states are too close to rank with confidence."]}, "run_times": {"this_property": ["HSE06 single point with band energies, 2 runs (14 atoms, 24 k-points, bands at 5 k-points, spin-polarised): 11 to 18 min each on 16 vCPUs (Intel Xeon).", "PBEsol+U single point, 2 runs (14 atoms, 8 k-points, spin-polarised): 12 s to 3.0 min each on 4 vCPUs.", "PBEsol+U search for the lowest filling of the orbitals (14 atoms, 8 k-points, spin-polarised, light settings): 5.1 min on 4 vCPUs (Intel Xeon).", "Together these used 8.3 vCPU-hours."]}}